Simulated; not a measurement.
{"formula": "SrRu0.5As1.5O6", "space_group": "P-31m", "property": "random alloy", "of": {"alloy": "Sr(Ru1-xAsx)2O6", "x": 0.75}, "method": {"name": "r²SCAN on a special quasirandom cell of 72 atoms, at 0 K and without the entropy of mixing; the gap is HSE06's without spin–orbit coupling, from that cell's highest filled level to its lowest empty one", "program": "The DFT code, and icet 4.0 for the arrangement", "known_error": "In our one test on a magnet of a 4d or 5d metal HSE06's gap was about 2 eV wider than the measured one, and in 44 magnetic insulators of 3d metals it missed by 0.7 eV on average."}, "notes": ["The gap is that of one small arrangement, whose outermost levels may lie on a few atoms, so it can differ in a larger cell.", "In our tests two codes' mixing energies differed by up to 1.3 meV per atom, which here would be 0.03 eV in the interaction parameter.", "Without a U, r²SCAN's gap in a compound with moments on an open d shell can be several times too narrow, or missing.", "r²SCAN can choose the wrong magnetic order for an end member, or give one to a crystal that really has none.", "Spin–orbit coupling is left out, though it is strong on Ru, and can change or remove the moments, and with them the order and any gap.", "The cell holds only 4 Ru atoms, so it is a rough stand-in for a random alloy.", "The distances are means over each shared site's 6 nearest atoms.", "Our list of phases has no other structure of this formula, so none was compared."], "values": {"band_gap_eV": 2.4, "mixing_energy_meV_per_atom": 9.9, "interaction_parameter_eV_per_shared_site": 0.238, "formation_energy_eV_per_atom": -1.856, "net_spin_moment_μB_per_atom": 0.0, "mean_sizes_of_spin_moments_in_atomic_spheres_μB": {"Ru": 1.48}, "density_g_per_cm3": 4.99, "volume_Å3_per_atom": 12.82, "volume_above_vegards_law_percent": 0.2, "mean_nearest_neighbour_distances_Å": {"Ru–O": 1.94, "As–O": 1.84}}, "structure": {"cell": {"a": 4.952, "c": 5.432}, "sites": [["Sr", "1a", 0, 0, 0], [{"Ru": 0.25, "As": 0.75}, "2d", "1/3", "2/3", 0.5], ["O", "6k", 0.3807, 0, 0.3076]], "relaxed_in": "r²SCAN", "starting_structure": "one between the relaxed SrRu2O6 and SrAs2O6, both begun in the structure of SrRu2O6, which is a calculated one from the Materials Project"}, "ground_state": {"method": "r²SCAN", "program": "dft", "energy_above_hull_meV_per_atom": 10}, "notes_on_the_results": {"notes": ["The cell's spins were started in the antiferromagnetic order that was found for SrRu2O6. No other start was tried, so a lower state may exist, and a real alloy's spins may be disordered. The mixing energy is taken from each end member's own lowest state, which for SrAs2O6 has no moments.", "The search for the arrangement kept half of the As atoms on the sites of each direction of spin, as a random alloy has them on average.", "The structure is the supercell's average, in SrRu2O6's symmetry, and the atoms lie up to 0.12 Å from its sites. A learned potential took the relaxation's first steps, and DFT finished it.", "The formation energy is relative to fcc Sr (ferromagnetic in r²SCAN, unlike the real metal; the moments lower it by about 8 meV per atom), black As (not its usual form), hcp Ru and O₂ molecules."]}, "run_times": {"this_property": ["r²SCAN single point, 15 runs: from 5 s (9 atoms, 81 k-points, spin-polarised) to 39 s (18 atoms, 96 k-points, spin-polarised, light settings) on 4 vCPUs, summing to 2.9 min.", "r²SCAN single point, 3 runs (spin-polarised): from 8 s (18 atoms, 96 k-points, light settings) to 9.0 min (72 atoms, 48 k-points) on 16 vCPUs, summing to 9.3 min.", "r²SCAN relaxation, 2 runs (spin-polarised): 9 s (9 atoms, 392 k-points, 7 steps) and 4.0 min (72 atoms, 18 k-points, 6 steps) on 16 vCPUs.", "r²SCAN relaxation, 6 runs: from 5 s (9 atoms, 4×4×4 k-mesh, 2 steps) to 27 s (18 atoms, 48 k-points, spin-polarised, 6 steps) on 4 vCPUs, summing to 84 s.", "r²SCAN single point with band energies, 6 runs: from 6 s (9 atoms, 96 k-points, bands at 36 k-points) to 36 s (18 atoms, 196 k-points, bands at 36 k-points, spin-polarised) on 4 vCPUs, summing to 2.0 min.", "r²SCAN single point with band energies, 2 runs (72 atoms, 48 k-points, spin-polarised): 8.4 min (bands at 96 k-points) and 9.6 min (bands at 46 k-points) on 16 vCPUs (Intel Xeon).", "The learned potential PET-MAD, first guess at the structure, which DFT may not use (9 atoms): 11 s on 4 vCPUs (AMD EPYC).", "The learned potential PET-OMat, relaxations of the shaken end members, with the choice of their supercell (72 atoms): 44 s on 4 vCPUs (AMD EPYC).", "icet and the learned potential PET-OMat, search for a special quasirandom structure, and its relaxation to start DFT from, 2 runs (72 atoms): 48 to 52 s each on 4 vCPUs (AMD EPYC).", "HSE06 single point with band energies (72 atoms, 4 k-points, bands at 4 k-points, spin-polarised): 8.7 min on 32 vCPUs (Intel Xeon).", "Together these used 14 vCPU-hours.", "Its runs, timed or not, include those on its pure end members."]}}